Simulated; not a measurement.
{"step": "CH3* → CH2* + H*", "face": "NiAl(100)", "about": "Part of a network of reactions for the thermal atomic layer deposition of NiAl on itself. The slab was cut from the crystal at rev-vdW-DF2's lattice (a = 2.881 Å), and is 8.6 Å thick, with its lowest 57% of atoms held and Al outermost. In rev-vdW-DF2 its surface energy is 26% above that of the lowest face that was tried, (110), at chemical potentials midway between those of the film's equilibria with its two neighbouring solids. In rev-vdW-DF2's tests of this slab with Cl, CO and an adatom, a finer k-mesh than the energies' moved an energy of adsorption by up to 0.02 eV (1.4%), a wider cell (where the site was the same) by 0.007 eV (0.4%), and more held layers by 0.03 eV (1.9%), where the percentages are of those energies' mean size.", "method": "Plane-wave PAW DFT in our DFT code. rev-vdW-DF2 made the structures and vibrations, from starts that learned potentials proposed, and r²SCAN+rVV10, optB88-vdW and RPBE are single points on those structures. optB88-vdW is close kin to rev-vdW-DF2, so their agreement shows little, and RPBE has no dispersion, so it binds large fragments too weakly. A star marks what is adsorbed. Each fragment is alone in its cell on a clean face, where a film that grows is crowded and rough. Energies are electronic, with no zero-point energy unless they say so. The slab is Al48Ni36, with its lowest 48 atoms held, in a cell of 1.00 nm² by 25 Å, with a dipole correction. Its k-mesh is 2×2 shifted for structures and 3×3 shifted for energies, which are extrapolated from a Gaussian smearing of 0.2 eV. Each energy had a search for lower electronic states. rev-vdW-DF2's also tested for a magnet, and the other methods have spin only where it found one. Wavenumbers are with the slab held still, so by the reduced mass the stretch of a bond to one of its atoms is too low, by up to about half where that atom is much the lighter. Reactants and products are each at their lowest found, and apart, from runs that aren't among those timed here. Atoms count as bonded within 1.22 times the sum of their covalent radii plus 0.1 Å, and hollows of different stacking aren't told apart.", "search": "The learned potential PET-MAD began 18 scans and 40 guesses with the bonds half made, and refined the lowest, which it also tried at 24 other places. Another learned potential climbed from 32 copies of the lowest tops. DFT tried 2 of the lowest paths, and a lower one may exist. Moves between sites and conformers are taken to be faster than the step. One calculator jumped between all these structures, which is the likely cause of any warning on its trajectory's energy.", "known_errors": ["Against 15 barriers of small molecules on Ru, Rh, Ir and NiAl, derived from measurements (three are those of functionals that match molecular beams, one of them RPBE), the mean absolute error was 0.41 eV (46% of the mean size) in rev-vdW-DF2, 0.50 (55%) in r²SCAN+rVV10, 0.35 (39%) in optB88-vdW and 0.16 (18%) in RPBE. On average rev-vdW-DF2 put the 7 from the gas 0.56 eV (77%) too low, the 5 splittings on the surface 0.29 eV (31%) too low and the 3 recombinations 0.28 eV (22%) too high. In rev-vdW-DF2, 29 differences between them of over 0.2 eV (0.87 on average) were 58% off, and 86% had the right sign. So rev-vdW-DF2 missed our pass mark (0.2 eV and 25%, with differences under 50% off and 85% right in sign). RPBE met it. Trends between faces are barely tested. No measured case had a halogen, a precursor or a large ligand, or was on Mo or a silicide.", "A random 162 steps were searched again on PET-MAD alone, about three times as hard and from another seed. In rev-vdW-DF2 its top was over 0.1 eV lower (about 14% of a typical barrier) in 24, and that much higher in 11. Only 10 of the lower ones were converged saddles that lead to the products, and those were at most 0.5 eV lower.", "As a test of the program alone, VASP made r²SCAN+rVV10 single points on the same structures for 1099 steps of smaller fragments without spin. Its barriers differed from our DFT code's by a mean 0.004 eV (0.6% of their mean size), and by at most 0.03."], "outcome": "The top is a saddle that was converged on DFT's forces, with a negative curvature along its mode. DFT relaxations from its two sides gave the structures before and after it. Those could stop at 0.05 eV/Å, so either may be a shelf and no true minimum.", "top_above_the_reactants_eV": {"rev-vdW-DF2": 1.3, "r²SCAN+rVV10": 1.35, "optB88-vdW": 1.34, "RPBE": 1.41, "range": "0.11 eV, 8% of their mean size (0.05 eV without RPBE)"}, "reaction_energy_eV": {"rev-vdW-DF2": -0.2, "r²SCAN+rVV10": -0.18, "optB88-vdW": -0.26, "RPBE": -0.08, "range": "0.18 eV, 100% of their mean size (0.08 eV without RPBE)", "signs": "agree"}, "rates": {"about": "By transition-state theory, at kT/h over the highest in free energy of the top and the two sides, with no tunnelling, diffusion or count of equivalent paths. Where two fragments meet, a constant is per site, and is to be multiplied by both coverages. The adsorbate's atoms vibrate harmonically on a rigid slab, with imaginary modes and those under 50 cm⁻¹ raised to that, which understates the entropy of what is loosely bound.", "°C": [200, 300, 400], "forward": {"rev-vdW-DF2_zero_point_change_to_the_top_eV": -0.17, "rev-vdW-DF2_prefactor_over_the_top_at_300_°C_per_s": "5.7e+11", "log10_rate_constant_per_s": {"rev-vdW-DF2": [-0.3, 1.8, 3.3], "r²SCAN+rVV10": [-0.9, 1.4, 2.9], "optB88-vdW": [-0.7, 1.5, 3.0], "RPBE": [-1.5, 0.8, 2.5], "range": [1.2, 1.0, 0.8], "range_without_RPBE": [0.6, 0.4, 0.4]}}, "backward": {"rev-vdW-DF2_zero_point_change_to_the_top_eV": -0.05, "rev-vdW-DF2_prefactor_over_the_top_at_300_°C_per_s": "8.0e+12", "log10_rate_constant_per_s": {"rev-vdW-DF2": [-2.5, 0.3, 2.2], "r²SCAN+rVV10": [-2.9, -0.1, 1.9], "optB88-vdW": [-3.6, -0.7, 1.4], "RPBE": [-2.4, 0.3, 2.2], "range": [1.2, 1.0, 0.8], "range_without_RPBE": [1.1, 1.0, 0.8]}}}, "in_rev-vdW-DF2": {"apart": {"CH3*": "C to 1 Al", "CH2*": "C to 2 Al", "H*": "H to 1 Al"}, "along_the_path": {"before": {"eV_against_the_top_on_the_structures_mesh": -1.31, "parting_C1–H2_Å": 1.1, "bonded": "C to 1 Al"}, "top": {"eV_against_the_top_on_the_structures_mesh": 0.0, "parting_C1–H2_Å": 1.59, "bonded": "C to 2 Al; H to 1 Al"}, "after": {"eV_against_the_top_on_the_structures_mesh": -1.34, "parting_C1–H2_Å": 3.27, "bonded": "C to 2 Al; H to 1 Al"}}, "at_the_top": {"bonds_to_the_slab_Å": {"C1–Al(s)": [2.05, 2.13], "H2–Al(s)": [1.87]}, "own_bonds_Å": {"C1–H3": 1.11, "C1–H4": 1.1}, "bader_charge_e": -1.45, "bader_charges_e": {"C1": -1.12, "H2": -0.38, "H3": 0.01, "H4": 0.04}, "work_function_eV": {"clean": 4.22, "with_it": 4.13}, "largest_move_of_a_slab_atom_Å": 0.19, "wavenumbers_cm-1": "1322i 206 292 463 500 605 780 874 1180 1343 2905 2985", "structure_Å": "C1 0.00 0.00 1.68; H2 1.55 0.19 1.39; H3 -0.59 0.74 2.25; H4 0.46 -0.69 2.40; Al(s) 0.71 1.16 0.04; Al(s) -0.85 -1.01 0.11"}}, "run_times": ["a search for a fragment's poses with the learned potential PET-MAD (88 atoms): 86 s on 16 vCPUs (AMD EPYC).", "a search for a step's saddles with the learned potential PET-MAD (88 atoms): 584 s on 16 vCPUs (Intel Xeon).", "rev-vdW-DF2 search for a saddle and its ends in our DFT code, with the learned potential PET-MAD choosing the steps (88 atoms): 680 s on 16 vCPUs (Intel Xeon).", "rev-vdW-DF2 relaxation of a slab in our DFT code (84 atoms): 53 s on 16 vCPUs (Intel Xeon).", "rev-vdW-DF2 single point on a slab in our DFT code, with a search for lower electronic states, 3 runs (84 to 88 atoms): 25 to 516 s each on 16 vCPUs (AMD EPYC, Intel Xeon).", "r²SCAN+rVV10 single point on a slab in our DFT code, with a search for lower electronic states, 2 runs (84 to 88 atoms): 158 to 214 s each on 16 vCPUs (AMD EPYC, Intel Xeon).", "optB88-vdW single point on a slab in our DFT code, with a search for lower electronic states, 2 runs (84 to 88 atoms): 37 to 57 s each on 16 vCPUs (AMD EPYC).", "RPBE single point on a slab in our DFT code, with a search for lower electronic states, 2 runs (84 to 88 atoms): 36 to 58 s each on 16 vCPUs (AMD EPYC, Intel Xeon).", "searches for saddles and their ends with a learned potential, and not DFT (88 atoms): 22 s on one shared H100.", "rev-vdW-DF2 force constants of an adsorbate by finite differences in our DFT code (88 atoms): 303 s on 16 vCPUs (AMD EPYC)."]}